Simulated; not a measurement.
{"formula": "Rb2Pt3S4", "space_group": "Fmmm", "property": "point defect", "of": {"defect": "Rb on Pt's site", "site": ["Pt", "8e", 0.25, 0.25, 0]}, "method": {"name": "r²SCAN+rVV10 supercell at one k-point, searched from several starting structures in PBEsol, corrected for its size, and set against HSE06's band edges", "program": "VASP 6.6.1, with our DFT code for the band edges and the permittivity, and pydefect 0.10.1 for the correction", "known_error": "This sort of defect wasn't checked systematically, but donors' levels deeper than 0.1 eV were 0.4 eV from measured ones on average, and anion vacancies' 0.6 eV, and localised holes were up to 0.8 eV too deep; formation energies were 0.5 eV off for Schottky and Frenkel pairs, nearly all in halides, and a like calculation of neutral oxygen vacancies was 0.8 eV off."}, "notes": ["Charges from +3 to −1 were calculated, in a supercell of 54 atoms whose images lie 10.9 Å apart. There, at one mean-value k-point, away from Γ, VASP relaxed 15 defect structures with PBEsol, and then, with r²SCAN+rVV10, the best at each charge that the defect held. A relaxation stops, often at its first step in the second functional, once it is predicted to gain under 4 meV more in the first or 8 meV in the second, and that gain is counted. One that runs out of steps may have up to 50 meV left. The size correction (after Kumagai and Oba) uses a static permittivity of 6.9 to 10.1 by axis. Of two sites it is on the one that is lowest at a charge of −1, by 0.76 eV in PBEsol. Its other charges were started only there, and on another site its levels may differ.", "Only the nearest neighbours are listed, so longer bonds may be left out.", "The remaining notes are on the crystal's structure and ground state.", "The gap in r²SCAN+rVV10 is typically 20 to 30% too narrow, by our tests."], "caution": "Some of these results are doubtful; see the notes after them.", "structure": {"cell": {"a": 6.344, "b": 10.894, "c": 12.715}, "sites": [["Rb", "8i", 0, 0, 0.3479], ["Pt", "4a", 0, 0, 0], ["Pt", "8e", 0.25, 0.25, 0], ["S", "16m", 0, 0.1671, 0.1172]], "relaxed_in": "r²SCAN+rVV10", "starting_structure": "a measured one from the Crystallography Open Database"}, "values": {"host_band_gap_eV": 2.37, "stable_charges": [0, -1], "further_charges_may_be_stable": true, "transition_levels": [{"charges": "0/-1", "above_valence_band_eV": 0.64, "below_conduction_band_eV": 1.73, "kind": "hole localised at the defect"}], "formation_energy_with_fermi_level_at_valence_band_top_eV": {"0": 2.57, "-1": 3.21}, "formation_energy_with_fermi_level_in_mid_gap_eV": 2.03, "growth_for_these_energies": {"favours_the_defect": "most", "chemical_potentials_from_elements_at_0_K_eV": {"Rb": -1.8, "Pt": -0.15}, "in_equilibrium_with": ["the phases into which the crystal would decompose, in its place", "solid PtS from the Materials Project", "solid RbPt₂S₃ (structure by analogy)"]}, "opposite_growth": {"chemical_potentials_from_elements_at_0_K_eV": {"Rb": -1.73, "Pt": 0.0}, "in_equilibrium_with": ["the phases into which the crystal would decompose, in its place", "elemental Pt", "solid PtS from the Materials Project", "solid Rb₂PtS₂ from the Materials Project"], "adds_to_formation_energy_eV": 0.08}, "unpaired_electrons": {"0": 1, "-1": 0}}, "ground_state": {"method": "r²SCAN+rVV10", "program": "our DFT code", "energy_above_hull_meV_per_atom": 16, "magnetic_order": "none"}, "notes_on_the_results": {"notes": ["Aligned by the mean electrostatic potential, HSE06's valence-band top lies 0.49 eV below r²SCAN+rVV10's, and its conduction-band bottom 0.35 eV above r²SCAN+rVV10's, whose gap is 1.53 eV with the supercell's settings. These values leave out spin–orbit coupling, which narrows the ground state's gap by 0.02 eV. Unless it is said below, a deep level stays put while those edges move, so its depth changes by that edge's shift.", "At the level (0/−1) the hole is localised on a pair of Pt that were 3.02 Å apart. Its energy is taken from the orbital that it empties, in the distorted cell with that orbital filled, since r²SCAN would spread it out, and moves with the valence-band top from r²SCAN to HSE06. In our tests holes that spread this far over their neighbours came out 0.2 to 0.3 eV too deep in a cell of the usual size. It isn't known whether the defect can turn positive, since no starting structure put a second hole into the first one's distortion.", "At a charge of −1, it has 4 S at 2.97 Å and 4 Pt at 3.33 to 3.37 Å, where Pt had 4 S at 2.36 Å and 4 Pt at 3.16 Å. At a charge of 0 the defect has the localised hole. It is shared by two Pt, which close from 3.02 to 2.81 Å and hold 26% and 21% of its orbital.", "These energies put the crystal 16 meV per atom above its competing phases of other formulas, which is within the functional's error, so it is taken as level with them, which narrows the chemical potentials' range or fixes them.", "The following capture's numbers are only for information, and aren't settled, since the carrier is loosely trapped, and in GaN such a one's emission came out 0.8 eV too low. At a charge of 0 the defect can capture an electron from the conduction-band bottom, which frees 1.73 eV. The atoms then move, by 4.3 amu^½ Å in mass-weighted distance, and give 0.27 eV to phonons, so the emission peaks at 1.45 eV. Of that relaxation, 0.09 eV is the correction for the cell's size, mostly for the ions' polarisation beyond it. The motion and its forces are only those within the cell. By the forces that set off that motion, the phonons' mean energy is 17 meV, and so the Huang–Rhys factor is 16. That makes the band 0.16 eV wide at half its height in the cold, and 0.28 eV at 300 K. The two states' parabolas cross 1.9 eV up, which is the classical barrier to capture without light. Any error in HSE06's gap passes into these energies.", "The supercell's shape and volume were held, and the strain around this Rb reaches its images, so the formation energies may be too high or too low.", "Another form of this crystal is 1 meV per atom lower, so this one may be unstable to a distortion that this supercell can't hold."]}, "run_times": {"this_property": ["Our DFT code, r²SCAN single point, 2 runs (9 atoms): 6 s (45 k-points) and 10 s (180 k-points) on 4 vCPUs (AMD EPYC).", "Our DFT code, r²SCAN single point with band energies, 3 runs (9 atoms, 45 k-points): from 6 s (bands at 15 k-points) to 13 s (bands at 60 k-points) on 4 vCPUs (AMD EPYC), summing to 27 s.", "Our DFT code, HSE06 single point with band energies (9 atoms, 45 k-points, bands at 6 k-points): 73 s on 16 vCPUs (Intel Xeon).", "Our DFT code, r²SCAN single point with band energies (9 atoms, 5×5×5 k-mesh, bands at 4 k-points): 12 s on 4 vCPUs (Intel Xeon).", "Our DFT code, r²SCAN DFPT Γ-point phonons, permittivity and Born charges with their ground state (9 atoms, 105 k-points, further k-points of its own for the field's response): 27 s on 16 vCPUs (AMD EPYC).", "pydefect, finite-size charge corrections, 22 runs: 2 to 3 s each on 4 vCPUs, summing to 55 s.", "Its runs, timed or not, include those on the perfect crystal, and any on an element, but not those behind its hull of competing phases."]}}